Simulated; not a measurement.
{"formula": "Pd7Cu3", "space_group": "C2/m", "property": "electric field gradients and quadrupole couplings", "method": {"name": "r²SCAN", "program": "our DFT code", "known_error": "In our tests on 74 crystals, 83 quadrupole couplings of various elements lay typically 10% from the measured ones, and within 25% four times in five, though small ones can be far off."}, "notes": ["The gradients are for atoms at rest. Vzz is the tensor's principal value of largest size. A coupling is the size of eQVzz/h, for the isotope's tabulated quadrupole moment Q (Stone, IAEA, INDC(NDS)-0833, 2021). A site's number counts its element's sites in the structure's order.", "At Pd1, Pd2, Pd3 and Pd4, a coarser mesh of k-points may change the gradient by up to a quarter, or by 0.04 × 10²¹ V/m² where it is small."], "caution": "Some of these results are doubtful; see the notes after them.", "structure": {"cell": {"a": 13.875, "b": 3.81, "c": 5.402, "beta": 101.85}, "sites": [["Pd", "2a", 0, 0, 0], ["Pd", "4i", 0.2013, 0, 0.6082], ["Pd", "4i", 0.3962, 0, 0.1937], ["Pd", "4i", 0.4013, 0, 0.6959], ["Cu", "2c", 0, 0, 0.5], ["Cu", "4i", 0.2003, 0, 0.1005]], "relaxed_in": "r²SCAN", "starting_structure": "a calculated one from the Alexandria database"}, "values": {"sites": {"Pd1": {"Vzz_1e21_V_per_m2": 1.53, "asymmetry": 0.55, "isotope": "105Pd", "quadrupole_coupling_size_MHz": 24.3, "highest_NQR_line_MHz": 6.93}, "Pd2": {"Vzz_1e21_V_per_m2": -1.89, "asymmetry": 0.72, "isotope": "105Pd", "quadrupole_coupling_size_MHz": 30.1, "highest_NQR_line_MHz": 8.34}, "Pd3": {"Vzz_1e21_V_per_m2": -2.22, "asymmetry": 0.5, "isotope": "105Pd", "quadrupole_coupling_size_MHz": 35.4, "highest_NQR_line_MHz": 10.2}, "Pd4": {"Vzz_1e21_V_per_m2": -1.96, "asymmetry": 0.34, "isotope": "105Pd", "quadrupole_coupling_size_MHz": 31.3, "highest_NQR_line_MHz": 9.19}, "Cu1": {"Vzz_1e21_V_per_m2": 0.25, "asymmetry": 0.61, "Vzz_axis": "at 72° to its shortest bond (to Pd)", "isotope": "63Cu", "quadrupole_coupling_size_MHz": 1.32, "highest_NQR_line_MHz": 0.701}, "Cu2": {"Vzz_1e21_V_per_m2": -0.5, "asymmetry": 0.14, "Vzz_axis": "at 43° to its shortest bond (to Pd)", "isotope": "63Cu", "quadrupole_coupling_size_MHz": 2.68, "highest_NQR_line_MHz": 1.35}}}, "ground_state": {"method": "r²SCAN", "program": "our DFT code", "energy_above_hull_meV_per_atom": 9, "magnetic_order": "none"}, "notes_on_the_results": {"notes": ["At Cu1, a coarser mesh of k-points changes the gradient by 15%.", "At Cu2, a coarser mesh of k-points changes the gradient by 16%.", "By Löwdin's projections, Cu1's d orbitals hold 9.77 electrons, and dxy + dx²−y² − (dxz + dyz)/2 − dz² is 0.00, with z along the axis of Vzz; Cu2's d orbitals hold 9.77 electrons, and dxy + dx²−y² − (dxz + dyz)/2 − dz² is 0.00, with z along the axis of Vzz. These counts move charge from anions to cations, so they compare only between sites with like neighbours, and to about 0.03 electron. A positive imbalance makes Vzz more positive, but uneven p orbitals, which aren't counted, often outweigh it.", "The gradient at Pd1, Pd2, Pd3 and Pd4 is what is left of large parts that cancel. In our repeats of gradients over 0.3 × 10²¹ V/m² that passed our other checks, our DFT code's and VASP's sizes differed by over a quarter at 3 of 36 sites of Pd and 12 of 55 of Pt."]}, "run_times": {"this_property": ["Our DFT code, r²SCAN single point with electric field gradients, 2 runs (10 atoms): 26 s (1,500 k-points) and 49 s (3,240 k-points) on 16 vCPUs (AMD EPYC).", "Our DFT code, r²SCAN single point (10 atoms, 675 k-points): 19 s on 16 vCPUs (AMD EPYC).", "Together these used 25 vCPU-minutes."]}}